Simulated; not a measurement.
{"step": "CH2NH* → CH2N* + H*", "face": "TaSi₂(10-12)", "about": "Part of a network of reactions for the thermal atomic layer deposition of TaSi2 on itself. The slab was cut from the crystal at rev-vdW-DF2's lattice (a = 4.800, c = 6.586 Å), and is 7.6 Å thick, with its lowest 52% of atoms held and Si outermost. In rev-vdW-DF2 it had the lowest surface energy of 24 endings of 6 low-index faces that aren't polar, each in its smallest cell, at chemical potentials midway between those of the film's equilibria with its two neighbouring solids. In rev-vdW-DF2's tests of this slab with Cl, CO and an adatom, a finer k-mesh than the energies' moved an energy of adsorption by up to 0.009 eV (0.6%), a wider cell (where the site was the same) by 0.01 eV (0.7%), and more held layers by 0.06 eV (3.8%), where the percentages are of those energies' mean size.", "method": "Plane-wave PAW DFT in our DFT code. rev-vdW-DF2 made the structures and vibrations, from starts that learned potentials proposed, and r²SCAN+rVV10, optB88-vdW and RPBE are single points on those structures. optB88-vdW is close kin to rev-vdW-DF2, so their agreement shows little, and RPBE has no dispersion, so it binds large fragments too weakly. A star marks what is adsorbed. Each fragment is alone in its cell on a clean face, where a film that grows is crowded and rough. Energies are electronic, with no zero-point energy unless they say so. The slab is Ta27Si60, with its lowest 45 atoms held, in a cell of 1.53 nm² by 22.5 Å, with a dipole correction. Its k-mesh is 2×2 shifted for structures and 3×3 shifted for energies, which are extrapolated from a Gaussian smearing of 0.2 eV. Each energy had a search for lower electronic states. rev-vdW-DF2's also tested for a magnet, and the other methods have spin only where it found one. Wavenumbers are with the slab held still, so by the reduced mass the stretch of a bond to one of its atoms is too low, by up to about half where that atom is much the lighter. Reactants and products are each at their lowest found, and apart, from runs that aren't among those timed here. Free molecules and solids were relaxed in rev-vdW-DF2 too, in cells and meshes of their own, and each method has one cutoff for them and the slab. Atoms count as bonded within 1.22 times the sum of their covalent radii plus 0.1 Å, and hollows of different stacking aren't told apart.", "search": "The learned potential PET-MAD began 18 scans and 40 guesses with the bonds half made, and refined the lowest, which it also tried at 24 other places. Another learned potential climbed from 32 copies of the lowest tops. DFT tried 1 of the lowest paths, and a lower one may exist. Moves between sites and conformers are taken to be faster than the step. One calculator jumped between all these structures, which is the likely cause of any warning on its trajectory's energy.", "known_errors": ["Against 15 barriers of small molecules on Ru, Rh, Ir and NiAl, derived from measurements (three are those of functionals that match molecular beams, one of them RPBE), the mean absolute error was 0.41 eV (46% of the mean size) in rev-vdW-DF2, 0.50 (55%) in r²SCAN+rVV10, 0.35 (39%) in optB88-vdW and 0.16 (18%) in RPBE. On average rev-vdW-DF2 put the 7 from the gas 0.56 eV (77%) too low, the 5 splittings on the surface 0.29 eV (31%) too low and the 3 recombinations 0.28 eV (22%) too high. In rev-vdW-DF2, 29 differences between them of over 0.2 eV (0.87 on average) were 58% off, and 86% had the right sign. So rev-vdW-DF2 missed our pass mark (0.2 eV and 25%, with differences under 50% off and 85% right in sign). RPBE met it. Trends between faces are barely tested. No measured case had a halogen, a precursor or a large ligand, or was on Mo or a silicide.", "A random 162 steps were searched again on PET-MAD alone, about three times as hard and from another seed. In rev-vdW-DF2 its top was over 0.1 eV lower (about 14% of a typical barrier) in 24, and that much higher in 11. Only 10 of the lower ones were converged saddles that lead to the products, and those were at most 0.5 eV lower.", "As a test of the program alone, VASP made r²SCAN+rVV10 single points on the same structures for 1099 steps of smaller fragments without spin. Its barriers differed from our DFT code's by a mean 0.004 eV (0.6% of their mean size), and by at most 0.03."], "outcome": "The top is a saddle that was converged on DFT's forces, with a negative curvature along its mode. DFT relaxations from its two sides gave the structures before and after it. Those could stop at 0.05 eV/Å, so either may be a shelf and no true minimum.", "top_above_the_reactants_eV": {"rev-vdW-DF2": 0.89, "r²SCAN+rVV10": 0.98, "optB88-vdW": 0.94, "RPBE": 0.96, "range": "0.09 eV, 10% of their mean size (0.09 eV without RPBE)"}, "top_above_the_free_molecule_eV": {"rev-vdW-DF2": -1.15, "r²SCAN+rVV10": -1.25, "optB88-vdW": -1.13, "RPBE": -0.23, "range": "1.02 eV, 109% of their mean size (0.12 eV without RPBE)", "signs": "agree"}, "reaction_energy_eV": {"rev-vdW-DF2": -0.23, "r²SCAN+rVV10": -0.2, "optB88-vdW": -0.2, "RPBE": -0.07, "range": "0.16 eV, 91% of their mean size (0.03 eV without RPBE)", "signs": "agree"}, "rates": {"about": "By transition-state theory, at kT/h over the highest in free energy of the top and the two sides, with no tunnelling, diffusion or count of equivalent paths. Where two fragments meet, a constant is per site, and is to be multiplied by both coverages. The adsorbate's atoms vibrate harmonically on a rigid slab, with imaginary modes and those under 50 cm⁻¹ raised to that, which understates the entropy of what is loosely bound.", "°C": [200, 300, 400], "forward": {"rev-vdW-DF2_zero_point_change_to_the_top_eV": -0.19, "rev-vdW-DF2_prefactor_over_the_top_at_300_°C_per_s": "1.0e+13", "log10_rate_constant_per_s": {"rev-vdW-DF2": [5.4, 6.8, 7.8], "r²SCAN+rVV10": [4.5, 6.0, 7.1], "optB88-vdW": [4.9, 6.4, 7.4], "RPBE": [4.7, 6.2, 7.3], "range": [0.9, 0.8, 0.7], "range_without_RPBE": [0.9, 0.8, 0.7]}}, "backward": {"rev-vdW-DF2_zero_point_change_to_the_top_eV": -0.04, "rev-vdW-DF2_prefactor_over_the_top_at_300_°C_per_s": "7.7e+12", "log10_rate_constant_per_s": {"rev-vdW-DF2": [1.3, 3.3, 4.8], "r²SCAN+rVV10": [0.7, 2.8, 4.4], "optB88-vdW": [1.2, 3.2, 4.7], "RPBE": [2.3, 4.2, 5.5], "range": [1.6, 1.4, 1.1], "range_without_RPBE": [0.6, 0.5, 0.4]}}, "from_the_gas": {"about": "Of an ideal gas that is trapped at every collision, and then either leaves or takes this step, on 15 sites a nm².", "collisions_per_site_and_s_at_10_Pa": [15000.0, 14000.0, 13000.0], "log10_chance_per_collision": {"rev-vdW-DF2": [0.0, 0.0, 0.0], "r²SCAN+rVV10": [0.0, 0.0, 0.0], "optB88-vdW": [0.0, 0.0, 0.0], "RPBE": [-1.4, -2.0, -2.3], "range": [1.4, 2.0, 2.3], "range_without_RPBE": [0.0, 0.0, 0.0]}}}, "in_rev-vdW-DF2": {"apart": {"CH2NH*": "C to 1 Si; N to 2 Ta", "CH2N*": "C to 1 Ta; N to 1 Si and 2 Ta", "H*": "H to 1 Si and 1 Ta"}, "along_the_path": {"before": {"eV_against_the_top_on_the_structures_mesh": -0.91, "parting_N4–H5_Å": 1.02, "bonded": "C to 1 Si; N to 2 Ta"}, "top": {"eV_against_the_top_on_the_structures_mesh": 0.0, "parting_N4–H5_Å": 1.46, "bonded": "C to 1 Si; N to 2 Ta; H to 1 Ta"}, "after": {"eV_against_the_top_on_the_structures_mesh": -0.79, "parting_N4–H5_Å": 2.59, "bonded": "C to 1 Si; N to 1 Si and 2 Ta; H to 1 Si and 1 Ta"}}, "at_the_top": {"bonds_to_the_slab_Å": {"C1–Si(s)": [1.96], "N4–Ta(s)": [2.11, 2.14], "H5–Ta(s)": [1.96]}, "own_bonds_Å": {"C1–H2": 1.1, "C1–H3": 1.1, "C1–N4": 1.44}, "bader_charge_e": -1.36, "bader_charges_e": {"C1": -0.2, "H2": 0.03, "H3": 0.03, "N4": -1.2, "H5": -0.02}, "work_function_eV": {"clean": 4.94, "with_it": 4.67}, "d_band_centre_of_the_bonded_atoms_when_clean_eV": 0.59, "largest_move_of_a_slab_atom_Å": 1.23, "wavenumbers_cm-1": "1334i 199 283 387 393 504 742 786 979 1127 1139 1407 1415 2901 2973", "structure_Å": "C1 0.00 0.00 1.10; H2 0.71 -0.63 1.66; H3 -0.56 0.67 1.77; N4 0.57 0.68 -0.03; H5 1.72 1.54 0.27; Si(s) -1.24 -1.03 -0.02; Ta(s) -0.68 1.54 -1.55; Ta(s) 2.29 0.38 -1.21"}}, "notes": ["No barrier was sought between the gas and its adsorbed state."], "doubts": ["Some of these results are doubtful; see the notes after them."], "notes_on_the_results": {"doubts": ["CH2NH* moves an atom of the slab by 1.27 Å, so it doesn't simply lie on the face as that was cut.", "CH2N* moves an atom of the slab by 0.82 Å, so it doesn't simply lie on the face as that was cut.", "The top moves an atom of the slab by 1.23 Å, so it doesn't simply lie on the face as that was cut."]}, "run_times": ["a search for a fragment's poses with the learned potential PET-MAD (92 atoms): 140 s on 16 vCPUs (AMD EPYC).", "a search for a step's saddles with the learned potential PET-MAD (92 atoms): 314 s on 16 vCPUs (AMD EPYC).", "rev-vdW-DF2 search for a saddle and its ends in our DFT code, with the learned potential PET-MAD choosing the steps (92 atoms): 1,157 s on 16 vCPUs (Intel Xeon).", "rev-vdW-DF2 relaxation of a slab in our DFT code (87 atoms): 36 s on 16 vCPUs (AMD EPYC).", "rev-vdW-DF2 single point on a slab in our DFT code, with a search for lower electronic states, 3 runs (87 to 92 atoms): 24 to 283 s each on 16 vCPUs (AMD EPYC).", "r²SCAN+rVV10 single point on a slab in our DFT code, with a search for lower electronic states, 2 runs (87 to 92 atoms): 109 to 351 s each on 16 vCPUs (AMD EPYC).", "optB88-vdW single point on a slab in our DFT code, with a search for lower electronic states, 2 runs (87 to 92 atoms): 45 to 202 s each on 16 vCPUs (AMD EPYC, Intel Xeon).", "RPBE single point on a slab in our DFT code, with a search for lower electronic states, 2 runs (87 to 92 atoms): 39 to 59 s each on 16 vCPUs (AMD EPYC).", "searches for saddles and their ends with a learned potential, and not DFT (92 atoms): 34 s on one shared H100.", "rev-vdW-DF2 force constants of an adsorbate by finite differences in our DFT code (92 atoms): 1,940 s on 16 vCPUs (Intel Xeon)."]}